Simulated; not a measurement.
{"formula": "V4Ru4Rh5", "space_group": "I4/m", "property": "relaxed structure and formation energy", "method": {"name": "r²SCAN", "program": "dft", "known_error": "On alloys and other crystals with few anions or none in our tests, it missed measured formation enthalpies by 0.05 eV per atom and volumes by 1.5% on average. Its competing phases and elements may have used any of our builds. Put on one zero, their energies agreed within 0.13 meV per atom in nine of ten, but about one magnetic run in fifty ended in another state."}, "notes": ["A learned potential took the relaxation's first steps, and DFT finished it. No distortion of lower symmetry was looked for, except any that an order of spins or orbitals brings, so the crystal may be unstable against one.", "The hull is built from a list of measured and predicted phases of these elements, in the same method. Most of those were relaxed by a learned potential and then loosely by DFT, which in a few left the potential's cell as it was.", "In our tests the cohesive energies of 22 transition metals missed by 0.4 eV per atom on average, and a compound carries its elements' errors in proportion.", "The states at the Fermi level are averaged over about 0.1 eV.", "A label such as Rh1 counts that element's sites, in the structure's order.", "The formation energy is relative to bcc V, hcp Ru and fcc Rh.", "Our list of phases has no other structure of this formula, so none was compared."], "structure": {"cell": {"a": 9.61, "c": 3.797}, "sites": [["V", "8h", 0.1371, 0.2322, 0], ["Ru", "8h", 0.0875, 0.6117, 0], ["Rh", "2a", 0, 0, 0], ["Rh", "8h", 0.3085, 0.45, 0]], "relaxed_in": "r²SCAN", "before_relaxation": {"source": "a calculated one from the Alexandria database", "space_group": "I4/m", "cell": {"a": 9.699, "c": 3.828}, "sites": [["V", "8h", 0.1377, 0.2322, 0], ["Ru", "8h", 0.0869, 0.6122, 0], ["Rh", "2a", 0, 0, 0], ["Rh", "8h", 0.3079, 0.451, 0]]}}, "values": {"formation_energy_eV_per_atom": -0.269, "energy_above_hull_meV_per_atom": 87, "cohesive_energy_eV_per_atom": 5.74, "band_gap_eV": 0.0, "states_at_fermi_level_per_eV_per_atom": 0.81, "unenhanced_sommerfeld_coefficient_mJ_per_K2_per_mol_of_atoms": 1.9, "density_g_per_cm3": 10.63, "volume_Å3_per_atom": 13.49, "magnetic_order": "none", "dimensions_of_bonding": 3, "is_polar": false, "nearest_neighbours_Å": {"V–Ru": 2.58, "V–Rh": 2.59, "Ru–Rh": 2.63}, "neighbours": {"V": "4 Ru (2 at 2.58, 1 at 2.63 and 1 at 2.79 Å), 6 Rh at 2.59 to 2.66 Å and 2 V at 2.90 Å [cuboctahedron]", "Ru": "4 V (2 at 2.58, 1 at 2.63 and 1 at 2.79 Å), 3 Rh (1 at 2.63 and 2 at 2.70 Å) and 5 Ru (4 at 2.71 and 1 at 2.73 Å) [cuboctahedron]", "Rh1": "4 V at 2.59 Å and 8 Rh at 2.69 Å [cuboctahedron]", "Rh2": "3 Ru (1 at 2.63 and 2 at 2.70 Å), 5 V (2 at 2.63, 2 at 2.64 and 1 at 2.66 Å) and 4 Rh at 2.69 Å [cuboctahedron]"}, "lowest_mixture_of_other_formulas": [{"formula": "VRh3", "space_group": "P6_3/mmc", "share_of_atoms": 0.513, "formation_energy_eV_per_atom": -0.424, "structure_is_from": "the Materials Project"}, {"formula": "V3Ru5", "space_group": "Pbam", "share_of_atoms": 0.479, "formation_energy_eV_per_atom": -0.29, "structure_is_by_analogy": true}, {"formula": "Ru", "share_of_atoms": 0.009}], "energy_above_that_mixture_meV_per_atom": 87}, "notes_on_the_results": {"notes": ["The VRh₃ in the mixture lies 9 meV per atom below a measured form, which is in space group Pm-3m (COD 1523066).", "No lower state came from starting with parallel or opposed spins."]}, "run_times": {"relaxation_and_ground_state": ["The learned potential PET-OMat, first guess at the structure, which DFT may not use (13 atoms): 10 s on 4 vCPUs (Intel Xeon).", "r²SCAN single point, 12 runs (13 atoms): from 18 s (48 k-points, spin-polarised) to 43 s (180 k-points, spin-polarised, light settings) on 4 vCPUs (Intel Xeon), summing to 6.5 min.", "r²SCAN single point, 9 runs: from 5 s (13 atoms, 648 k-points) to 80 s (26 atoms, 96 k-points, spin-polarised, light settings) on 16 vCPUs, summing to 3.8 min.", "r²SCAN relaxation (13 atoms, 320 k-points, 9 steps): 36 s on 16 vCPUs (Intel Xeon).", "r²SCAN single point with band energies (13 atoms, 324 k-points, bands at 195 k-points): 8 s on 16 vCPUs (AMD EPYC).", "Together these used 98 vCPU-minutes."]}}